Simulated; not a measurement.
{"formula": "Zr4CSb2N", "space_group": "P-3m1", "property": "electric field gradients and quadrupole couplings", "method": {"name": "r²SCAN", "program": "dft", "known_error": "In our tests on 74 crystals, 83 quadrupole couplings of various elements lay typically 10% from the measured ones, and within 25% four times in five, though small ones can be far off."}, "notes": ["The gradients are for atoms at rest. Vzz is the tensor's principal value of largest size. A coupling is the size of eQVzz/h, for the isotope's tabulated quadrupole moment Q (Stone, IAEA, INDC(NDS)-0833, 2021). A site's number counts its element's sites in the structure's order.", "Spin–orbit coupling is left out, which can move the gradients at and beside Sb. In our tests it moved some heavy elements' by next to nothing, and Bi's in Bi₂Se₃ by over half.", "At Zr1, Zr2, C and N, a coarser mesh of k-points may change the gradient by up to a quarter, or by 0.04 × 10²¹ V/m² where it is small."], "values": {"sites": {"Zr1": {"Vzz_1e21_V_per_m2": 2.38, "asymmetry": 0.0, "isotope": "91Zr", "quadrupole_coupling_size_MHz": 10.1, "highest_NQR_line_MHz": 3.03}, "Zr2": {"Vzz_1e21_V_per_m2": 1.82, "asymmetry": 0.0, "isotope": "91Zr", "quadrupole_coupling_size_MHz": 7.73, "highest_NQR_line_MHz": 2.32}, "C": {"Vzz_1e21_V_per_m2": 0.12, "asymmetry": 0.0}, "Sb": {"Vzz_1e21_V_per_m2": -15.7, "asymmetry": 0.0, "Vzz_axis": "along c", "isotope": "121Sb", "quadrupole_coupling_size_MHz": 206, "highest_NQR_line_MHz": 61.7}, "N": {"Vzz_1e21_V_per_m2": -0.49, "asymmetry": 0.0, "isotope": "14N", "quadrupole_coupling_size_MHz": 0.242, "highest_NQR_line_MHz": 0.182}}}, "structure": {"cell": {"a": 3.478, "c": 13.565}, "sites": [["Zr", "2d", "1/3", "2/3", 0.0897], ["Zr", "2d", "1/3", "2/3", 0.4155], ["C", "1a", 0, 0, 0], ["Sb", "2d", "1/3", "2/3", 0.7458], ["N", "1b", 0, 0, 0.5]], "relaxed_in": "r²SCAN", "starting_structure": "a calculated one from the Open Quantum Materials Database"}, "ground_state": {"method": "r²SCAN", "program": "dft", "energy_above_hull_meV_per_atom": 98, "magnetic_order": "none"}, "notes_on_the_results": {"notes": ["By Löwdin's projections, Sb's p orbital along the axis of Vzz holds 1.33 electrons, and the two across it 1.16 each on average. These counts move charge from anions to cations, so they compare only between sites with like neighbours, and to about 0.03 electron. In our tests an imbalance of under 0.2 electron followed the gradient poorly."]}, "run_times": {"this_property": ["r²SCAN single point with electric field gradients, 2 runs (8 atoms): 8 s (1,620 k-points) and 13 s (3,174 k-points) on 16 vCPUs (AMD EPYC).", "r²SCAN single point (8 atoms, 784 k-points): 22 s on 4 vCPUs (AMD EPYC).", "Together these used 7.1 vCPU-minutes."]}}